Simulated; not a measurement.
{"formula": "Cu2HgGeTeSe3", "space_group": "Cm", "property": "optical response and colour of a metal", "method": {"name": "r²SCAN+rVV10", "program": "dft", "known_error": "In our tests on 21 metals, its reflectance near 633 nm missed the measured one by 4 percentage points in the median, but by 19 to 28 in copper, TiN and AuAl₂, and in an earlier test by 38 in VN."}, "notes": ["The spectrum is that of independent particles, without local fields or spin–orbit coupling. The free electrons' damping isn't calculated, but taken as 0.1 eV. The transitions between bands are smeared by 0.1 eV, and their lifetimes, which would smooth peaks and dips, are left out.", "A reflectance is a flat surface's at normal incidence, and the colour is that of its mirror reflection in daylight. They and ε are means over polarisations. The film is free-standing and has that mean ε, and the sunlight is AM1.5G. The sphere is far smaller than the wavelength, and a value for a range is a mean over photon energy. The dip is the lowest clear local minimum from 390 to 750 nm, and its place is only rough.", "r²SCAN+rVV10 puts the filled d bands of Cu too high, so any transitions from them begin too low, in a true metal by some tenths of an eV.", "The remaining notes are on the crystal's structure and ground state.", "r²SCAN+rVV10 puts Cu's and Ag's filled d levels too high, so such a compound's gap is typically 0.6 to 1.1 eV too narrow, and can close."], "caution": "Some of these results are doubtful; see the notes after them.", "structure": {"cell": {"a": 8.31, "b": 8.282, "c": 6.941, "beta": 126.05}, "sites": [["Cu", "4b", 0, 0.236, 0], ["Hg", "2a", 0.49, 0, 0.483], ["Ge", "2a", 0.9752, 0, 0.4796], ["Te", "2a", 0.3611, 0, 0.7716], ["Se", "2a", 0.8885, 0, 0.7549], ["Se", "4b", 0.3536, 0.2706, 0.2137]], "relaxed_in": "r²SCAN+rVV10", "starting_structure": "a calculated one from the Open Quantum Materials Database"}, "values": {"unscreened_plasma_energy_of_free_electrons_eV": null, "polarisation_of_plasmon_and_onset": "none, as they are those of the mean ε", "lowest_plasmon_eV": null, "interband_onset_eV": null, "reflectance_percent": {"450 nm": 30, "550 nm": 31, "633 nm": 32, "650 nm": 33}, "permittivity_at_633_nm": {"ε1": 7.4, "ε2": 7.4}, "dip_in_reflectance": {"wavelength_nm": 570, "reflectance_percent": 30}, "interband_ε2": {"0.5 eV": 4.5, "0.75 eV": 4.9, "1 eV": 5.8, "1.25 eV": 7.6, "1.5 eV": 11, "2 eV": 7.2, "3 eV": 7.0, "5 eV": 8.5}, "colour_CIELAB": {"L*": 62, "a*": 1, "b*": 0, "C*": 1}, "sunlight_absorbed_by_an_opaque_piece_percent": 66, "daylight_through_a_10_nm_film_percent": 50, "width_of_hyperbolic_range_eV": 0.0, "absorption_of_a_small_sphere_in_water_um2_per_um3": {"400 to 700 nm": 10, "700 to 1350 nm": 4.0}, "mean_interband_ε2_from_800_to_2500_nm": 6.7}, "ground_state": {"method": "r²SCAN+rVV10", "program": "dft", "energy_above_hull_meV_per_atom": 25, "magnetic_order": "none"}, "notes_on_the_results": {"notes": ["In this method it is a semimetal, whose few free carriers depend on how the Fermi level is smeared. Their plasma energy comes out about 0.2 eV, which is too rough to count as a value, and the plasmon gets none either.", "Up to 8 eV, the mean ε₂ of the transitions between bands has local peaks of 11 at 1.5 eV and 10 at 3.6 eV. It is already over 1 at 0.3 eV, the lowest energy that is looked at, so no onset is given.", "At 633 nm, depending on the polarisation, the reflectance runs from 29 to 33%, a contrast of 4 points.", "The absorption of a small sphere of it in water has no strong, clear peak between 0.5 and 5 eV, but rises to 42 μm² per μm³ by 5 eV. The sphere's plasmon needs ε₁ near −3.5 and a small ε₂.", "From 6.59 eV to 6.92 eV, ε₁ is negative for one polarisation and positive for another, and that is the widest of several such stretches. But to count as hyperbolic it has to be larger in size than ε₂ in both, and no such range is 0.05 eV wide. Within that stretch it comes nearest at 6.70 eV, where ε is −0.90 + 8.5i at 58° from c and 0.74 + 6.9i at 22° from a."]}, "run_times": {"this_property": ["r²SCAN+rVV10 single point with independent-particle optics (8 atoms, 320 k-points, 55 empty bands): 28 min on 16 vCPUs (Intel Xeon)."]}}